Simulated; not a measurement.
{"formula": "Sb4Te3Se3", "space_group": "Cm", "property": "Bader charges", "method": {"name": "r²SCAN+rVV10, with Bader's analysis of the density", "program": "our DFT code", "known_error": "In our tests on over 100 crystals, our DFT code's and VASP's mean charges of an element differed by 0.01 e in the median, and by about 0.3 e at most, in perchlorates, where our DFT code's match a calculation with all the electrons."}, "notes": ["Sites are numbered by element in the order of the structure's list, and are given only where an element's atoms differ by 0.05 e or more.", "A Bader charge is not an oxidation state: in a salt it's usually smaller, and in an alloy it also counts how the atoms share the space.", "Our own script averages the atoms' charges, and gives any maximum of the density on a bond between two like atoms of a non-metal or metalloid to those atoms.", "The values leave out spin–orbit coupling.", "The remaining notes are on the crystal's structure and ground state.", "Without spin–orbit coupling, a narrow gap in r²SCAN+rVV10 of a compound of Sb, Te, Hg or Tl can be too wide as well as too narrow.", "With spin–orbit coupling a gap in r²SCAN+rVV10 is usually too narrow, so it needn't be nearer the real one than the gap without."], "structure": {"cell": {"a": 20.249, "b": 4.159, "c": 7.199, "beta": 96.93}, "sites": [["Sb", "2a", 0, 0, 0], ["Sb", "2a", 0.18, 0, 0.3882], ["Sb", "2a", 0.497, 0, 0.4999], ["Sb", "2a", 0.6774, 0, 0.8989], ["Te", "2a", 0.4118, 0, 0.8073], ["Te", "2a", 0.7654, 0, 0.5894], ["Te", "2a", 0.9111, 0, 0.3011], ["Se", "2a", 0.0896, 0, 0.6988], ["Se", "2a", 0.2529, 0, 0.0877], ["Se", "2a", 0.5884, 0, 0.197]], "relaxed_in": "r²SCAN+rVV10", "starting_structure": "a calculated one from the Materials Project"}, "values": {"mean_charges_e": {"Sb": 0.79, "Te": -0.34, "Se": -0.71}, "charges_of_unlike_sites_e": {"Sb1": 0.73, "Sb2": 0.81, "Sb3": 0.72, "Sb4": 0.91, "Se1": -0.76, "Se2": -0.64, "Se3": -0.74}, "mean_basin_volumes_Å3": {"Sb": 24.0, "Te": 38.5, "Se": 29.7}}, "ground_state": {"method": "r²SCAN+rVV10", "program": "our DFT code", "energy_above_hull_meV_per_atom": 3, "magnetic_order": "none"}, "run_times": {"this_property": ["Our DFT code, r²SCAN+rVV10 single point with Bader charges (10 atoms, 144 k-points): 11 s on 16 vCPUs (AMD EPYC)."]}}